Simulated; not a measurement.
{"formula": "NbO2", "space_group": "I4_1/a", "property": "Seebeck coefficient against doping and temperature", "of": {"carriers": "holes"}, "method": {"name": "Boltzmann equation at a constant relaxation time, on HSE06's bands with spin–orbit coupling, as our own script fitted them to its levels and r²SCAN's", "program": "The DFT code and BoltzTraP2 26.3.1", "known_error": "In our tests on 16 doped crystals with gaps under 1 eV in r²SCAN, it missed 66 measured coefficients by 20 μV/K in the median, and nine in ten by under 70."}, "notes": ["BoltzTraP2 interpolated the bands from 93 k-points that symmetry leaves distinct, and misses further points near the edges by about 4 meV.", "Each mass is that of one parabolic band with as many holes and the same conductivity or Seebeck coefficient. Those are of the holes alone, and count the undoped crystal's own among them.", "The values without an axis are for grains of all orientations side by side.", "While one sign of carrier conducts, the coefficient depends on how the relaxation time changes with energy, and not on its length. The second set of values has scattering in proportion to the density of states, which in doped crystals missed measurements by more, nearly always falling short, and sometimes had the wrong sign.", "Doping only moves the Fermi level in the static crystal's bands, which is crude at 10²¹ per cm³. Phonon drag and polarons are left out, and whether the crystal can be so doped or so heated isn't calculated."], "caution": "Some of these results are doubtful; see the notes after them.", "structure": {"origin_choice": 2, "cell": {"a": 13.728, "c": 5.99}, "sites": [["Nb", "16f", 0.1139, 0.1244, 0.4736], ["Nb", "16f", 0.1251, 0.3845, 0.2206], ["O", "16f", 0.0127, 0.3742, 0.9897], ["O", "16f", 0.0259, 0.3757, 0.5032], ["O", "16f", 0.1251, 0.0129, 0.2572], ["O", "16f", 0.125, 0.0238, 0.7486]], "relaxed_in": "r²SCAN", "starting_structure": "a measured one from the Crystallography Open Database"}, "values": {"net_doping_per_cm3": [1e+18, 1e+19, 1e+20, 1e+21], "seebeck_coefficient_microvolt_per_K": {"300 K": [722, 524, 330, 169], "600 K": [835, 636, 439, 248], "900 K": [718, 674, 478, 281]}, "seebeck_coefficient_with_scattering_by_density_of_states_microvolt_per_K": {"300 K": [645, 447, 253, 95], "600 K": [780, 582, 386, 208], "900 K": [620, 656, 461, 272]}, "seebeck_coefficient_by_axis_microvolt_per_K": {"a": {"300 K": [754, 556, 366, 227], "600 K": [882, 684, 486, 291], "900 K": [722, 707, 510, 311]}, "c": {"300 K": [705, 507, 311, 134], "600 K": [786, 587, 389, 195], "900 K": [710, 623, 426, 228]}}, "conductivity_over_relaxation_time_1e18_per_ohm_m_s": {"300 K": [0.0038, 0.038, 0.37, 3.0], "600 K": [0.0028, 0.028, 0.28, 2.7], "900 K": [0.0028, 0.025, 0.25, 2.5]}, "conductivity_over_relaxation_time_by_axis_1e18_per_ohm_m_s": {"a": {"300 K": [0.002, 0.02, 0.19, 1.7], "600 K": [0.0022, 0.022, 0.22, 2.2], "900 K": [0.0026, 0.023, 0.23, 2.4]}, "c": {"300 K": [0.0075, 0.074, 0.72, 5.6], "600 K": [0.0042, 0.042, 0.41, 3.7], "900 K": [0.0032, 0.029, 0.29, 2.7]}}, "undoped_seebeck_coefficient_microvolt_per_K": {"900 K": -554}, "undoped_seebeck_coefficient_with_scattering_by_density_of_states_microvolt_per_K": {"900 K": -672}, "undoped_seebeck_coefficient_by_axis_microvolt_per_K": {"a": {"900 K": -600}, "c": {"900 K": -447}}, "undoped_conductivity_over_relaxation_time_1e18_per_ohm_m_s": {"900 K": 0.0018}, "undoped_conductivity_over_relaxation_time_by_axis_1e18_per_ohm_m_s": {"a": {"900 K": 0.0019}, "c": {"900 K": 0.0016}}, "undoped_carriers_of_each_sign_per_cm3": {"900 K": 1.5e+17}, "fermi_level_below_the_valence_band_top_eV": {"300 K": [-0.16, -0.1, -0.04, 0.03], "600 K": [-0.38, -0.26, -0.14, -0.01], "900 K": [-0.62, -0.44, -0.26, -0.07]}, "conductivity_mass_in_electron_masses": {"300 K": [7.4, 7.4, 7.7, 9.4], "600 K": [9.9, 9.9, 10, 10], "900 K": [11, 11, 11, 11]}, "seebeck_mass_in_electron_masses": {"300 K": [5.9, 5.9, 6.0, 7.3], "600 K": [7.0, 7.0, 7.0, 7.2], "900 K": [6.4, 6.4, 6.4, 6.3]}, "highest_power_factor_over_relaxation_time_1e10_W_per_m_K2_s": {"300 K": 8.6, "600 K": 17, "900 K": 19}, "doping_at_that_power_factor_per_cm3": {"300 K": 1e+21, "600 K": 1e+21, "900 K": 1e+21}, "seebeck_coefficient_at_that_power_factor_microvolt_per_K": {"300 K": 169, "600 K": 248, "900 K": 281}, "gap_of_these_bands_eV": 1.49}, "ground_state": {"method": "r²SCAN", "program": "dft", "energy_above_hull_meV_per_atom": 0, "magnetic_order": "none"}, "notes_on_the_results": {"notes": ["The holes are so heavy that they may hop rather than move in bands, which the calculation assumes.", "The bands are r²SCAN's, corrected by a fit to HSE06's own levels at 36 k-points. Near the edges the fit misses a point that is left out of it by about 7 meV, on average.", "The bands have a gap of 1.49 eV, against a gap of 0.72 eV in r²SCAN with spin–orbit coupling.", "Within 0.3 eV of their top, the valence bands have maxima at a point near k = (0.01, 0, 0.57) (2 valleys), at the zone-boundary point k = (0.5, 0.5, 0.5) (2 valleys, 0.06 eV lower), at a point near k = (0.99, 0, 0.32) (2 valleys, 0.10 eV lower), at a point near k = (0.01, 0, 0.21) (2 valleys, shared by 2 bands, 0.11 eV lower) and further off at other points. Here k is in the reciprocal axes of the conventional cell. Near the conduction band's bottom the fit misses one of HSE06's own levels by 27 meV. Valleys with a barrier of under 15 meV between them count as one.", "The undoped crystal's own electrons and holes change the coefficient by 10 μV/K or more up to 10¹⁸ per cm³ at 900 K, and the second set's often at heavier doping and lower temperature too. Those values hang on the gap, and on giving electrons and holes the same relaxation time.", "The undoped values hang on the gap, and the coefficient above all on the assumption that electrons and holes have the same relaxation time. At 300 and 600 K the gap is too wide for the sums to give them.", "The highest power factor is sought among the dopings of 10¹⁷ to 10²¹ per cm³ that give the coefficient the carriers' own sign, and leave the Fermi level within 0.5 eV of the gap. At 300, 600 and 900 K it is still rising at one of those limits.", "The remaining notes are on the crystal's structure and ground state.", "At its size, the gap in r²SCAN is typically 20 to 40% too narrow, by our tests, and can be under half the real one."]}, "run_times": {"this_property": ["r²SCAN+SOC single point with band energies, 8 runs (48 atoms, 45 k-points): from 3.0 min (bands at 6 k-points) to 14 min (bands at 27 k-points) on 16 vCPUs (AMD EPYC), summing to 60 min.", "Gaussian-process model of a hybrid's correction to the bands, 3 runs: 1 to 2 s each on 4 vCPUs (Intel Xeon), summing to 4 s.", "HSE06+SOC single point with band energies, 5 runs (48 atoms, 3×3×3 k-mesh, bands at 6 k-points, light settings): 26 to 54 min each on 16 vCPUs, summing to 2.7 h.", "BoltzTraP2, band interpolation and Boltzmann transport (48 atoms, 20 bands, 93 irreducible k-points): 4 s on 4 vCPUs (Intel Xeon).", "BoltzTraP2, band interpolation and search for valleys (48 atoms, 20 bands, 93 irreducible k-points): 3 s on 4 vCPUs (Intel Xeon).", "Together these used 60 vCPU-hours."]}}